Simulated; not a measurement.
{"formula": "Ru2PtGa4", "space_group": "I4/mmm", "property": "Bader charges", "method": {"name": "r²SCAN, with Bader's analysis of the density", "program": "our DFT code", "known_error": "In our tests on over 100 crystals, our DFT code's and VASP's mean charges of an element differed by 0.01 e in the median, and by about 0.3 e at most, in perchlorates, where our DFT code's match a calculation with all the electrons."}, "notes": ["A Bader charge is not an oxidation state: in a salt it's usually smaller, and in an alloy it also counts how the atoms share the space.", "Our own script averages the atoms' charges, and gives any maximum of the density on a bond between two like atoms of a non-metal or metalloid to those atoms.", "Electrons between the atoms, as in an electride, count as an atom's unless the density has a maximum there.", "The values leave out spin–orbit coupling."], "values": {"mean_charges_e": {"Ru": -0.63, "Pt": -1.06, "Ga": 0.58}, "mean_basin_volumes_Å3": {"Ru": 17.8, "Pt": 19.6, "Ga": 12.8}}, "structure": {"cell": {"a": 5.939, "c": 6.036}, "sites": [["Ru", "4c", 0, 0.5, 0], ["Pt", "2a", 0, 0, 0], ["Ga", "8f", 0.25, 0.25, 0.25]], "relaxed_in": "r²SCAN", "starting_structure": "a calculated one from the Alexandria database"}, "ground_state": {"method": "r²SCAN", "program": "our DFT code", "energy_above_hull_meV_per_atom": 93, "magnetic_order": "none"}, "run_times": {"this_property": ["Our DFT code, r²SCAN single point with Bader charges (7 atoms, 864 k-points): 31 s on 4 vCPUs (Intel Xeon)."]}}